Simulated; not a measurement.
{"formula": "Ag2CdO4", "space_group": "I4_1/a", "property": "point defect", "of": {"defect": "N on O's site"}, "method": {"name": "HSE06 supercell at one k-point, with the atoms held where r²SCAN left them after a search in PBEsol, and corrected for its size", "program": "VASP 6.6.1, with our DFT code for the band gap and the permittivities, and pydefect 0.10.1 for the correction", "known_error": "Only two deep acceptors' levels were checked, which were 0.06 and 0.13 eV deeper than measured."}, "notes": ["Charges from +1 to −1 were calculated, in a supercell of 70 atoms whose images lie 10.0 Å apart. There, at one mean-value k-point, away from Γ, VASP relaxed nine defect structures with PBEsol, and then, with r²SCAN, the best at each charge that the defect held. A relaxation stops, often at its first step in the second functional, once it is predicted to gain under 4 meV more in the first or 8 meV in the second, and that gain is counted. One that runs out of steps may have up to 50 meV left. The size correction (after Kumagai and Oba) uses a static permittivity of 11.9 to 16.8 by axis.", "Only the nearest neighbours are listed, so longer bonds may be left out.", "The remaining notes are on the crystal's structure and ground state.", "The gap of an oxide of Zn, Cd, In or tetravalent Sn in r²SCAN is often half the real one."], "structure": {"origin_choice": 2, "cell": {"a": 5.874, "c": 10.033}, "sites": [["Ag", "8c", 0, 0, 0], ["Cd", "4b", 0, 0.25, 0.625], ["O", "16f", 0.1541, 0.0503, 0.8245]], "relaxed_in": "r²SCAN", "starting_structure": "a guess, made by putting other elements into another crystal's structure, and relaxing or resizing it with learned potentials"}, "values": {"host_band_gap_eV": 2.15, "stable_charges": [0, -1], "transition_levels": [{"charges": "0/-1", "above_valence_band_eV": 2.02, "below_conduction_band_eV": 0.13}]}, "ground_state": {"method": "r²SCAN", "program": "our DFT code", "energy_above_hull_meV_per_atom": 0, "magnetic_order": "none"}, "notes_on_the_results": {"notes": ["VASP then ran HSE06 on four of the defect's structures and on the perfect cell, with the atoms held. Those are the states that were stable in r²SCAN or might become so, and the hybrid hasn't tested any other charge. The valence-band top is the perfect cell's highest level, moved by r²SCAN's step from its k-point to the true top, and the gap of 2.2 eV is HSE06's by our DFT code.", "As the Fermi level rises through the gap, the defect's charge goes from 0 to −1. (0/−1) lies 2.02 eV above the valence-band top and 0.13 eV below the conduction-band bottom. No positive state was found to be stable in the gap (though the crossing (+1/0) lies only 0.20 eV inside the valence band).", "Counting from the valence-band top, the study from r²SCAN's energies, in the same gap, has (+1/0) at 0.49 eV; (0/−1) at 2.05 eV.", "At a charge of −1, it has 2 Ag at 2.00 Å and 2 Cd at 2.33 to 2.42 Å, where O had 2 Ag at 2.00 Å and 2 Cd at 2.40 to 2.49 Å. At a charge of 0, with one unpaired electron and 78% of the atoms' spin on one N, it has 2 Ag at 1.98 Å and 1 Cd at 2.44 Å, where O had 2 Ag at 2.00 Å and 1 Cd at 2.40 Å."]}, "run_times": {"this_property": ["Our DFT code, r²SCAN single point (14 atoms, 4×4×4 k-mesh): 5 s on 4 vCPUs (AMD EPYC).", "Our DFT code, HSE06 single point with band energies (14 atoms, 5×5×5 k-mesh, bands at 2 k-points): 81 s on 16 vCPUs (AMD EPYC).", "Our DFT code, r²SCAN single point with band energies (14 atoms, 5×5×5 k-mesh, bands at 4 k-points): 9 s on 4 vCPUs (AMD EPYC).", "Our DFT code, r²SCAN DFPT Γ-point phonons, permittivity and Born charges with their ground state (14 atoms, 128 k-points, further k-points of its own for the field's response): 59 s on 16 vCPUs (AMD EPYC).", "pydefect, finite-size charge corrections, 17 runs: 2 to 4 s each on 4 vCPUs, summing to 51 s.", "Its runs, timed or not, include those on the perfect crystal, and the semilocal search for the defect's structures."]}}